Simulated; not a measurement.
{"formula": "CdZn2AsI3", "space_group": "Pm", "property": "relaxed structure and formation energy", "method": {"name": "r²SCAN+rVV10", "program": "our DFT code"}, "notes": ["A learned potential took the relaxation's first steps, and DFT finished it. No distortion of lower symmetry was looked for, except any that an order of spins or orbitals brings, so the crystal may be unstable against one.", "The values with spin–orbit coupling rest on a further run, with no atom moved. All the others leave it out. In our tests on six compounds, our DFT code and VASP differed by 0.01 eV per atom on average in the coupling's effect on the formation energy.", "The hull is built from a list of measured and predicted phases of these elements, in the same method. Most of those were relaxed by a learned potential and then loosely by DFT, which in a few left the potential's cell as it was.", "A label such as Zn1 counts that element's sites, in the structure's order.", "Our list of phases has no other structure of this formula, so none was compared.", "The gap in r²SCAN+rVV10 is typically 20 to 30% too narrow, by our tests."], "structure": {"cell": {"a": 7.02, "b": 4.234, "c": 7.631, "beta": 90.81}, "sites": [["Cd", "1a", 0, 0, 0], ["Zn", "1a", 0.4684, 0, 0.7325], ["Zn", "1b", 0.0285, 0.5, 0.583], ["As", "1a", 0.1323, 0, 0.6909], ["I", "1a", 0.6036, 0, 0.0533], ["I", "1b", 0.132, 0.5, 0.231], ["I", "1b", 0.6319, 0.5, 0.5566]], "relaxed_in": "r²SCAN+rVV10", "before_relaxation": {"source": "a calculated one, made by putting other elements into a structure from the Materials Project or the Crystallography Open Database and relaxing it with the learned potential PET-OMat", "space_group": "Pm", "cell": {"a": 7.17, "b": 4.324, "c": 7.86, "beta": 90.41}, "sites": [["Cd", "1a", 0, 0, 0], ["Zn", "1a", 0.4659, 0, 0.7312], ["Zn", "1b", 0.0276, 0.5, 0.5867], ["As", "1a", 0.1302, 0, 0.693], ["I", "1a", 0.6035, 0, 0.0437], ["I", "1b", 0.1202, 0.5, 0.232], ["I", "1b", 0.6312, 0.5, 0.5608]]}}, "values": {"formation_energy_eV_per_atom": -0.511, "energy_above_hull_meV_per_atom": 13, "cohesive_energy_eV_per_atom": 2.24, "band_gap_eV": 1.87, "gap_is_direct": true, "least_direct_gap_eV": 1.87, "density_g_per_cm3": 5.12, "volume_Å3_per_atom": 32.4, "magnetic_order": "none", "formation_energy_with_spin_orbit_eV_per_atom": -0.5, "band_gap_with_spin_orbit_eV": 1.77, "least_direct_gap_with_spin_orbit_eV": 1.77, "dimensions_of_bonding": 3, "is_polar": true, "nearest_neighbours_Å": {"Zn–As": 2.38, "Cd–As": 2.55, "Zn–I": 2.61}, "neighbours": {"Cd": "1 As at 2.55 Å and 3 I (1 at 2.82 and 2 at 2.90 Å) [CdAsI₃ tetrahedron, angles 94 to 120°]", "Zn1": "1 As at 2.38 Å and 3 I (1 at 2.61 and 2 at 2.76 Å) [ZnAsI₃ tetrahedron, angles 100 to 118°]", "Zn2": "2 As at 2.38 Å (125° apart) and 2 I at 2.79 Å [ZnAs₂I₂ tetrahedron, angles 102 to 125°]", "As": "3 Zn at 2.38 Å and 1 Cd at 2.55 Å", "I1": "1 Zn at 2.61 Å and 1 Cd at 2.82 Å (Zn–I–Cd 102°)", "I2": "1 Zn at 2.79 Å and 2 Cd at 2.90 Å", "I3": "3 Zn (2 at 2.76 and 1 at 2.79 Å)"}, "shortest_distances_of_other_pairs_Å": {"Cd–Zn": 3.83, "Zn–Zn": 3.9}, "lowest_mixture_of_other_formulas": [{"formula": "CdI2", "space_group": "P6_3mc", "share_of_atoms": 0.429, "formation_energy_eV_per_atom": -0.71, "structure_is_from": "the Materials Project"}, {"formula": "Zn3AsI3", "space_group": "Pm", "share_of_atoms": 0.333, "formation_energy_eV_per_atom": -0.516, "structure_is_by_analogy": true}, {"formula": "Zn3As2", "space_group": "I4_1/acd", "share_of_atoms": 0.238, "formation_energy_eV_per_atom": -0.199, "structure_is_from": "the Materials Project"}], "energy_above_that_mixture_meV_per_atom": 13}, "notes_on_the_results": {"notes": ["Through its 1 As and 3 I, Cd shares corners with 2 Cd (Cd–I–Cd 94°) and 6 Zn. Through its 1 As and 3 I, Zn1 shares corners with 2 Cd and 6 Zn (Zn–As/I–Zn 100 to 113°). Through its 2 As and 2 I, Zn2 shares corners with 4 Cd and 6 Zn (Zn–As/I–Zn 110 to 125°).", "The formation energy is relative to hcp Cd, hcp Zn, grey As and solid I₂.", "No moments survive from a start with parallel spins.", "The band gap is direct, at Γ."], "on_the_method": {"known_error": "On compounds with a large volume per atom in our tests, it missed measured formation enthalpies by 0.06 eV per atom and volumes by 1.7% on average. Its competing phases and elements may have used any of our builds. Put on one zero, their energies agreed within 0.13 meV per atom in nine of ten, but about one magnetic run in fifty ended in another state."}}, "run_times": {"relaxation_and_ground_state": ["The learned potential PET-MAD, first guess at the structure, which DFT may not use (7 atoms): 15 s on 4 vCPUs (AMD EPYC).", "Our DFT code, r²SCAN+rVV10 single point, 3 runs (7 atoms): from 8 s (32 k-points) to 60 s (168 k-points) on 4 vCPUs, summing to 84 s.", "Our DFT code, r²SCAN+rVV10 relaxation (7 atoms, 48 k-points, 6 steps): 36 s on 4 vCPUs (Intel Xeon).", "Our DFT code, r²SCAN+rVV10 single point with band energies (7 atoms, 48 k-points, bands at 92 k-points): 7 s on 16 vCPUs (AMD EPYC).", "Our DFT code, r²SCAN+rVV10 single point with band energies (7 atoms, 48 k-points, bands at 5 k-points): 14 s on 4 vCPUs (Intel Xeon).", "Our DFT code, r²SCAN+rVV10+SOC single point with band energies (7 atoms, 32 k-points, bands at 11 k-points): 7 s on 16 vCPUs (AMD EPYC).", "Together these used 14 vCPU-minutes."]}}